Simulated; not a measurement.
{"formula": "Ni2RuRh5", "space_group": "I4/mmm", "property": "magnetic ground state among collinear orders", "method": {"name": "r²SCAN", "program": "dft", "known_error": "On metals of V to Ni other than oxides and halides in our tests, it told rightly whether a magnet has a net moment or is an antiferromagnet in 82 of 96, made strong magnets' net moments 14% too large on average, and gave moments to 13 of 22 that have no magnetic order. Its competing phases and elements may have used any of our builds. Put on one zero, their energies agreed within 0.13 meV per atom in nine of ten, but about one magnetic run in fifty ended in another state."}, "notes": ["The moments are spins alone, and a site's is that within a sphere whose radius is about 0.4 of its atom's shortest bond.", "A label such as Rh1 counts that element's sites, in the structure's order.", "Moments that are too large can reverse the polarisation's sign, as they do in iron.", "In our tests r²SCAN made most magnetic metals' net moments too large, a few by over half. A weak moment can be several times too large, and even a large one may not be real."], "caution": "Some of these results are doubtful; see the notes after them.", "structure": {"cell": {"a": 5.318, "c": 7.449}, "sites": [["Ni", "4c", 0, 0.5, 0], ["Ru", "2a", 0, 0, 0], ["Rh", "2b", 0, 0, 0.5], ["Rh", "8f", 0.25, 0.25, 0.25]], "relaxed_in": "r²SCAN", "starting_structure": "a calculated one from the Alexandria database"}, "values": {"magnetic_order": "ferromagnetic", "kind_of_order_is_decided_in_this_method": true, "net_moment_μB_per_formula_unit": 5.98, "magnetisation_T": 0.66, "site_moments_μB": {"Ni": 1.02, "Ru": 1.21, "Rh1": 0.61, "Rh2": 0.58}, "spin_polarisation_at_fermi_level_percent": -21, "list_of_orders": [{"order": "parallel spins", "energy_meV_per_magnetic_atom": 0}, {"order": "spins opposed in 1/4 of the Ni–Rh2 pairs at 2.65 Å and none of the Ni–Ni pairs at 3.72 Å (0.7 μB on Ni, 0.8 μB on Ru and 0.2 μB on only 4/5 of the Rh)", "energy_meV_per_magnetic_atom": 103}, {"order": "spins opposed in all of the Ni–Ni pairs at 3.72 Å (1.0 μB on Ru and no moment on Rh)", "energy_meV_per_magnetic_atom": 104}]}, "ground_state": {"method": "r²SCAN", "program": "dft", "energy_above_hull_meV_per_atom": 60}, "notes_on_the_results": {"notes": ["By their coarse meshes of k-points, the list's energies can be several meV off.", "The polarisation is averaged over about 0.1 eV, and is negative since it favours the minority spin.", "This is the lowest state found from 21 collinear starts. The list's distances and energies, per magnetic atom, are from rougher runs with fewer k-points, on the structure relaxed from parallel spins. With the two compared states relaxed and with the full k-points, the best other state (spins opposed in 1/4 of the Ni–Rh2 pairs at 2.65 Å, 1/4 of Rh1–Rh2 at 2.65 Å and none of Ni–Ni at 3.72 Å) lies 98 meV per magnetic atom higher. The list leaves out the state without moments, which lies at +120. The atoms that count as magnetic here are all of the Ni, all of the Ru and 1/5 of the Rh.", "The ground state leaves out spin–orbit coupling, which is strong on Ru, and can change or remove the moments, and with them the order and any gap."]}}